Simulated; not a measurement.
{"formula": "C5H16Cl2MgO9P2", "space_group": "P-1", "property": "orbital make-up of the electronic states", "method": {"name": "r²SCAN+rVV10, with Löwdin's projections of the states", "program": "our DFT code", "known_error": "In our tests on 61 crystals, our DFT code and VASP agreed within 0.05 eV on a centre and 1 point on a share nine times in ten, but another choice of orbitals often changes a share by 10 to 60% of itself, and typically moves a centre by 0.1 eV, or by 0.3 for an early metal's d and 0.7 for a metal's p."}, "notes": ["Our DFT code projects the states on free atoms' orbitals, made orthogonal by Löwdin's method, and our own script averages over energy, so counts and shares are approximate.", "A shell's centre is the mean energy of the middle 80% of its filled states, over all its element's atoms, and its marks are the means around their 10% and 90% points. Its count includes its share of the bonds, so a formally empty shell has one too.", "What a shell has below the lowest energy that is counted, as in the 2s bands of N, O and F, is left out, so its count can be short.", "Energies are from the valence-band top, and states are counted down to −12 eV. A shell may have gaps between its marks, so its centre is a mean and needn't be a level. Weight in a distant band can pull a mark far out, and the centre too.", "The shares of the highest filled and the lowest empty state are means over any states that are degenerate with them. Those within 0.3 eV can differ, since a flatter band nearby can outweigh that state.", "The rest of the states lies in shells that aren't named, such as most elements' outer s, or in no orbital, as between the atoms. Most metals' empty p shells aren't projected on, so their neighbours' counts and shares take in part of that weight.", "The remaining notes are on the crystal's structure and ground state.", "The gap in r²SCAN+rVV10 is typically 20 to 30% too narrow, by our tests."], "structure": {"cell": {"a": 7.269, "b": 8.285, "c": 11.646, "alpha": 95.21, "beta": 98.25, "gamma": 92.47}, "sites": [["Mg", "1a", 0, 0, 0], ["Mg", "1e", 0.5, 0.5, 0], ["H", "2i", 0.0104, 0.3074, 0.1547], ["H", "2i", 0.0615, 0.2503, 0.3615], ["H", "2i", 0.0812, 0.4606, 0.4077], ["H", "2i", 0.1549, 0.5931, 0.7699], ["H", "2i", 0.2527, 0.3712, 0.3318], ["H", "2i", 0.2379, 0.6767, 0.5035], ["H", "2i", 0.2923, 0.5547, 0.1697], ["H", "2i", 0.3168, 0.0171, 0.1463], ["H", "2i", 0.3271, 0.1741, 0.0881], ["H", "2i", 0.3311, 0.7814, 0.9293], ["H", "2i", 0.3627, 0.9658, 0.5396], ["H", "2i", 0.416, 0.6218, 0.6118], ["H", "2i", 0.4773, 0.8047, 0.0404], ["H", "2i", 0.4742, 0.6634, 0.1944], ["H", "2i", 0.473, 0.6931, 0.4811], ["H", "2i", 0.4641, 0.0888, 0.3486], ["C", "2i", 0.0072, 0.6008, 0.7757], ["C", "2i", 0.1044, 0.3693, 0.3385], ["C", "2i", 0.1136, 0.1814, 0.7405], ["C", "2i", 0.3969, 0.8786, 0.6032], ["C", "2i", 0.38, 0.7067, 0.5467], ["P", "2i", 0.0674, 0.3187, 0.8685], ["P", "2i", 0.2713, 0.0235, 0.7898], ["O", "2i", 0.0463, 0.7816, 0.0643], ["O", "2i", 0.0632, 0.5541, 0.1901], ["O", "2i", 0.1801, 0.9474, 0.8808], ["O", "2i", 0.2385, 0.1008, 0.1159], ["O", "2i", 0.2477, 0.3985, 0.9277], ["O", "2i", 0.2628, 0.8891, 0.684], ["O", "2i", 0.4251, 0.5546, 0.1638], ["O", "2i", 0.4479, 0.7397, 0.9639], ["O", "2i", 0.4639, 0.1029, 0.8224], ["Cl", "2i", 0.1043, 0.9126, 0.3306], ["Cl", "2i", 0.2156, 0.2935, 0.6385]], "relaxed_in": "r²SCAN+rVV10", "starting_structure": "a measured one from the Crystallography Open Database"}, "values": {"filled_shells": {"H 1s": {"electrons_per_atom": 0.6, "centre_eV": -4.65, "lower_mark_eV": -8.9, "upper_mark_eV": -1.5}, "C 2p": {"electrons_per_atom": 3.0, "centre_eV": -4.02, "lower_mark_eV": -7.5, "upper_mark_eV": -1.4}, "P 3p": {"electrons_per_atom": 1.3, "centre_eV": -5.34, "lower_mark_eV": -9.9, "upper_mark_eV": -1.9}, "O 2p": {"electrons_per_atom": 5.0, "centre_eV": -3.0, "lower_mark_eV": -6.9, "upper_mark_eV": -0.8}, "Cl 3p": {"electrons_per_atom": 5.1, "centre_eV": -2.22, "lower_mark_eV": -5.8, "upper_mark_eV": -0.4}}, "shares_within_0.3_eV_of_the_valence_band_top_percent": {"Cl 3p": 36, "O 2p": 35, "C 2p": 20, "H 1s": 2, "P 3p": 1, "the rest": 5}, "shares_within_0.3_eV_of_the_conduction_band_bottom_percent": {"Cl 3p": 35, "C 2p": 22, "O 2p": 4, "P 3p": 3, "H 1s": 3, "the rest": 34}, "shares_of_the_highest_filled_state_percent": {"Cl 3p": 37, "O 2p": 35, "C 2p": 21, "H 1s": 2, "P 3p": 1, "the rest": 5}, "shares_of_the_lowest_empty_state_percent": {"Cl 3p": 34, "C 2p": 21, "O 2p": 4, "H 1s": 3, "P 3p": 3, "the rest": 35}}, "ground_state": {"method": "r²SCAN+rVV10", "program": "our DFT code", "energy_above_hull_meV_per_atom": 137, "magnetic_order": "none"}, "run_times": {"this_property": ["Our DFT code, r²SCAN+rVV10 single point with density of states (70 atoms, 36 k-points, 280-point k-mesh for the density of states): 2.7 min on 16 vCPUs (AMD EPYC)."]}}